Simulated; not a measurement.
{"formula": "LaIr2SnSb", "space_group": "P4/nmm", "property": "relaxed structure and formation energy", "method": {"name": "r²SCAN", "program": "our DFT code", "known_error": "On compounds other than oxides and halides in our tests, it missed measured formation enthalpies by 0.06 eV per atom and volumes by 1.6% on average. Its competing phases and elements may have used any of our builds. Put on one zero, their energies agreed within 0.13 meV per atom in nine of ten, but about one magnetic run in fifty ended in another state."}, "notes": ["A learned potential took the relaxation's first steps, and DFT finished it. No distortion of lower symmetry was looked for, except any that an order of spins or orbitals brings, so the crystal may be unstable against one.", "The values with spin–orbit coupling rest on a further run, with no atom moved. All the others leave it out. In our tests on six compounds, our DFT code and VASP differed by 0.01 eV per atom on average in the coupling's effect on the formation energy.", "The hull is built from a list of measured and predicted phases of these elements, in the same method. Most of those were relaxed by a learned potential and then loosely by DFT, which in a few left the potential's cell as it was.", "In our tests the cohesive energies of 22 transition metals missed by 0.4 eV per atom on average, and a compound carries its elements' errors in proportion.", "The states at the Fermi level are averaged over about 0.1 eV.", "A label such as Ir1 counts that element's sites, in the structure's order.", "Our list of phases has no other structure of this formula, so none was compared.", "r²SCAN puts grey tin, the reference for Sn, about 0.1 eV per atom too far below white tin, the metal (against the real difference in Mehl et al., arXiv:2010.07168). So a metal's formation energy can be about 0.1 eV too high for each Sn atom, as our fit to measured intermetallics also finds, with a wide scatter. That changes its energy above the hull only where elemental Sn is a competing phase."], "structure": {"origin_choice": 2, "cell": {"a": 4.434, "c": 11.035}, "sites": [["La", "2c", 0.25, 0.25, 0.2518], ["Ir", "2a", 0.75, 0.25, 0], ["Ir", "2c", 0.25, 0.25, 0.6351], ["Sn", "2b", 0.75, 0.25, 0.5], ["Sb", "2c", 0.25, 0.25, 0.8668]], "relaxed_in": "r²SCAN", "before_relaxation": {"source": "a guess, made by putting other elements into another crystal's structure, and relaxing or resizing it with learned potentials", "space_group": "P4/nmm", "origin_choice": 2, "cell": {"a": 4.39, "c": 11.206}, "sites": [["La", "2c", 0.25, 0.25, 0.2479], ["Ir", "2a", 0.75, 0.25, 0], ["Ir", "2c", 0.25, 0.25, 0.6364], ["Sn", "2b", 0.75, 0.25, 0.5], ["Sb", "2c", 0.25, 0.25, 0.867]]}}, "values": {"formation_energy_eV_per_atom": -0.736, "energy_above_hull_meV_per_atom": 0, "cohesive_energy_eV_per_atom": 5.53, "band_gap_eV": 0.0, "states_at_fermi_level_per_eV_per_atom": 0.49, "unenhanced_sommerfeld_coefficient_mJ_per_K2_per_mol_of_atoms": 1.15, "density_g_per_cm3": 11.69, "volume_Å3_per_atom": 21.69, "magnetic_order": "none", "formation_energy_with_spin_orbit_eV_per_atom": -0.721, "band_gap_with_spin_orbit_eV": 0.0, "states_at_fermi_level_with_spin_orbit_per_eV_per_atom": 0.51, "dimensions_of_bonding": 3, "is_polar": false, "nearest_neighbours_Å": {"Ir–Sb": 2.56, "Ir–Sn": 2.67, "La–Ir": 3.37}, "neighbours": {"La": "8 Ir (4 at 3.37 and 4 at 3.55 Å), 4 Sb at 3.40 Å and 4 Sn at 3.52 Å", "Ir1": "4 Sb at 2.66 Å, 4 Ir at 3.14 Å and 4 La at 3.55 Å", "Ir2": "1 Sb at 2.56 Å, 4 Sn at 2.67 Å and 4 La at 3.37 Å", "Sn": "4 Ir at 2.67 Å, 4 Sn at 3.14 Å and 4 La at 3.52 Å [distorted cuboctahedron]", "Sb": "5 Ir (1 at 2.56 and 4 at 2.66 Å) and 4 La at 3.40 Å"}, "lowest_mixture_of_other_formulas": [{"formula": "LaIr2Sn2", "space_group": "P4/nmm", "share_of_atoms": 0.5, "formation_energy_eV_per_atom": -0.68, "structure_is_by_analogy": true}, {"formula": "La2Ir3Sb4", "space_group": "Pnma", "share_of_atoms": 0.45, "formation_energy_eV_per_atom": -0.86, "structure_is_from": "the Materials Project"}, {"formula": "Ir", "share_of_atoms": 0.05}], "energy_above_that_mixture_meV_per_atom": -9}, "notes_on_the_results": {"notes": ["The formation energy is relative to double hcp La, fcc Ir, grey Sn and rhombohedral Sb.", "The relaxed crystal is itself among the listed phases, one built by analogy with a form of LaRh₂SnSb.", "No lower state came from starting with parallel or opposed spins."]}, "run_times": {"relaxation_and_ground_state": ["The learned potential PET-MAD, first guess at the structure, which DFT may not use (10 atoms): 12 s on 4 vCPUs (AMD EPYC).", "Our DFT code, r²SCAN single point, 8 runs: from 9 s (10 atoms, 144 k-points, light settings) to 39 s (20 atoms, 72 k-points, spin-polarised, light settings) on 4 vCPUs (AMD EPYC), summing to 2.4 min.", "Our DFT code, r²SCAN single point, 2 runs (20 atoms, 72 k-points, spin-polarised, light settings): 18 to 21 s each on 16 vCPUs (AMD EPYC).", "Our DFT code, r²SCAN relaxation (10 atoms, 196 k-points, 6 steps): 13 s on 16 vCPUs (AMD EPYC).", "Our DFT code, r²SCAN single point with band energies (10 atoms, 196 k-points, bands at 121 k-points): 10 s on 16 vCPUs (AMD EPYC).", "Our DFT code, r²SCAN single point with density of states (10 atoms, 147 k-points, 1,176-point k-mesh for the density of states): 8 s on 16 vCPUs (AMD EPYC).", "Our DFT code, r²SCAN+SOC single point with density of states (10 atoms, 147 k-points, 1,176-point k-mesh for the density of states): 42 s on 16 vCPUs (AMD EPYC).", "Together these used 40 vCPU-minutes."]}}